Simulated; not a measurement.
{"formula": "ScHfFeRh", "space_group": "P4mm", "property": "relaxed structure and formation energy", "method": {"name": "r²SCAN", "program": "dft", "known_error": "On magnetic metals in our tests, it missed measured formation enthalpies by 0.08 eV per atom and volumes by 2% on average. Its competing phases and elements may have used any of our builds. Put on one zero, their energies agreed within 0.13 meV per atom in nine of ten, but about one magnetic run in fifty ended in another state."}, "notes": ["A learned potential took the relaxation's first steps, and DFT finished it. No distortion of lower symmetry was looked for, except any that an order of spins or orbitals brings, so the crystal may be unstable against one.", "The values with spin–orbit coupling rest on a further run, with no atom moved and the spins started along c. All the others leave it out.", "The hull is built from a list of measured and predicted phases of these elements, in the same method. Most of those were relaxed by a learned potential and then loosely by DFT, which in a few left the potential's cell as it was.", "In our tests the cohesive energies of 22 transition metals missed by 0.4 eV per atom on average, and a compound carries its elements' errors in proportion.", "The states at the Fermi level are averaged over about 0.1 eV.", "Our list of phases has no other structure of this formula, so none was compared.", "r²SCAN puts the magnetic metals Cr, Fe and Co too low in energy beside many of their compounds, so one that has been made can seem unstable, most of all where that element is among its competing phases. In our tests, the formation energies of CoSb, Co₂P, Zr₂Co, HfCo₂, FeGe, FeSi and Cr₃Si lay about 0.1 to 0.2 eV per atom above measured ones, but those of Pt's alloys with Cr or Fe (CrPt₃, FePt, FePt₃ and Fe₃Pt) lay about as far below.", "r²SCAN can give a metal moments that are too large, or that the real one lacks, and can choose the wrong order."], "values": {"formation_energy_eV_per_atom": -0.548, "energy_above_hull_meV_per_atom": 86, "cohesive_energy_eV_per_atom": 5.67, "band_gap_eV": 0.0, "states_at_fermi_level_per_eV_per_atom": 0.28, "unenhanced_sommerfeld_coefficient_mJ_per_K2_per_mol_of_atoms": 0.66, "density_g_per_cm3": 9.86, "volume_Å3_per_atom": 16.09, "magnetic_order": "antiferromagnetic", "kind_of_order_is_decided_in_this_method": true, "net_moment_μB_per_formula_unit": 0.0, "formation_energy_with_spin_orbit_eV_per_atom": -0.552, "band_gap_with_spin_orbit_eV": 0.0, "states_at_fermi_level_with_spin_orbit_per_eV_per_atom": 0.28, "dimensions_of_bonding": 3, "is_polar": true, "nearest_neighbours_Å": {"Hf–Fe": 2.67, "Sc–Fe": 2.76, "Hf–Rh": 2.79}, "neighbours": {"Sc": "4 Fe at 2.76 Å, 4 Rh at 2.80 Å, 2 Hf at 3.08 and 3.35 Å and 4 Sc at 3.16 Å", "Hf": "4 Fe at 2.67 Å, 4 Rh at 2.79 Å, 2 Sc at 3.08 and 3.35 Å and 4 Hf at 3.16 Å", "Fe": "4 Hf at 2.67 Å, 4 Sc at 2.76 Å, 1 Rh at 3.13 Å and 4 Fe at 3.16 Å", "Rh": "4 Hf at 2.79 Å, 4 Sc at 2.80 Å, 1 Fe at 3.13 Å and 4 Rh at 3.16 Å"}, "lowest_mixture_of_other_formulas": [{"formula": "ScRh", "space_group": "Pm-3m", "share_of_atoms": 0.5, "formation_energy_eV_per_atom": -1.075, "structure_is_from": "the Materials Project"}, {"formula": "HfFe2", "space_group": "Fd-3m", "share_of_atoms": 0.375, "formation_energy_eV_per_atom": -0.256, "structure_is_from": "the Materials Project"}, {"formula": "Hf", "share_of_atoms": 0.125}], "energy_above_that_mixture_meV_per_atom": 86}, "structure": {"cell": {"a": 3.165, "c": 6.427}, "sites": [["Sc", "1a", 0, 0, 0], ["Hf", "1a", 0, 0, 0.4787], ["Fe", "1b", 0.5, 0.5, 0.2509], ["Rh", "1b", 0.5, 0.5, 0.7379]], "relaxed_in": "r²SCAN", "before_relaxation": {"source": "a calculated one from the Alexandria database", "space_group": "P4mm", "cell": {"a": 3.182, "c": 6.402}, "sites": [["Sc", "1a", 0, 0, 0], ["Hf", "1a", 0, 0, 0.4792], ["Fe", "1b", 0.5, 0.5, 0.25], ["Rh", "1b", 0.5, 0.5, 0.7375]]}}, "notes_on_the_results": {"notes": ["The formation energy is relative to hcp Sc (ferromagnetic in r²SCAN, unlike the real metal; the moments lower that metal by about 40 meV per Sc atom), hcp Hf, ferromagnetic bcc Fe and fcc Rh.", "It has no gap, as the valence and conduction bands overlap, by at least 0.67 eV.", "With spin–orbit coupling it has no gap, as the valence and conduction bands overlap by at least 0.69 eV. Without it there is none, as they overlap by at least 0.67 eV. The two overlaps come from different k-points, so a change in them needn't all be the coupling's."]}, "run_times": {"relaxation_and_ground_state": ["The learned potential PET-OMat, first guess at the structure, which DFT may not use (4 atoms): 14 s on 4 vCPUs (AMD EPYC).", "r²SCAN single point, 15 runs: from 7 s (4 atoms, 648 k-points, light settings) to 68 s (8 atoms, 288 k-points, spin-polarised, light settings) on 4 vCPUs (AMD EPYC), summing to 7.1 min.", "r²SCAN single point, 4 runs (spin-polarised): from 27 s (16 atoms, 180 k-points, light settings) to 79 s (16 atoms, 864 k-points) on 16 vCPUs (AMD EPYC), summing to 3.2 min.", "r²SCAN relaxation, 2 runs (4 atoms, spin-polarised, 9 steps): 35 s (512 k-points) and 52 s (576 k-points) on 4 vCPUs (AMD EPYC).", "r²SCAN relaxation, 8 runs (spin-polarised): from 28 s (8 atoms, 300 k-points, 5 steps) to 3.4 min (16 atoms, 864 k-points, 5 steps) on 16 vCPUs (AMD EPYC), summing to 7.9 min.", "r²SCAN single point with band energies, 5 runs (8 atoms, 640 k-points, spin-polarised): from 34 s (bands at 46 k-points) to 56 s (bands at 470 k-points) on 16 vCPUs (AMD EPYC), summing to 4.0 min.", "r²SCAN single point with density of states (8 atoms, 225 k-points, 1,800-point k-mesh for the density of states, spin-polarised): 30 s on 16 vCPUs (AMD EPYC).", "r²SCAN+SOC single point with density of states (8 atoms, 225 k-points, 1,800-point k-mesh for the density of states): 71 s on 16 vCPUs (AMD EPYC).", "r²SCAN+SOC single point with band energies (8 atoms, 225 k-points, bands at 16 k-points): 30 s on 16 vCPUs (AMD EPYC).", "Together these used 5.2 vCPU-hours."]}}